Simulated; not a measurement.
{"formula": "AgS2O6F2", "space_group": "P2_1/c", "property": "Bader charges", "method": {"name": "r²SCAN, with Bader's analysis of the density", "program": "our DFT code", "known_error": "In our tests on over 100 crystals, our DFT code's and VASP's mean charges of an element differed by 0.01 e in the median, and by about 0.3 e at most, in perchlorates, where our DFT code's match a calculation with all the electrons."}, "notes": ["Sites are numbered by element in the order of the structure's list, and are given only where an element's atoms differ by 0.05 e or more.", "A Bader charge is not an oxidation state: in a salt it's usually smaller, and in an alloy it also counts how the atoms share the space.", "Our own script averages the atoms' charges, and gives any maximum of the density on a bond between two like atoms of a non-metal or metalloid to those atoms.", "The remaining notes are on the crystal's structure and ground state.", "r²SCAN can choose the wrong magnetic order, or give one to a crystal that really has none."], "caution": "The crystal's structure or ground state is in some doubt; see the notes after the results.", "values": {"mean_charges_e": {"Ag": 1.21, "S": 4.08, "O": -1.32, "F": -0.72}, "charges_of_unlike_sites_e": {"O1": -1.3, "O2": -1.3, "O3": -1.36, "O4": -1.36, "O5": -1.31, "O6": -1.3}, "mean_basin_volumes_Å3": {"Ag": 15.9, "S": 3.7, "O": 16.8, "F": 16.0}}, "structure": {"cell": {"a": 10.24, "b": 7.819, "c": 8.965, "beta": 113.46}, "sites": [["Ag", "2a", 0, 0, 0], ["Ag", "2d", 0.5, 0, 0.5], ["S", "4e", 0.1467, 0.2193, 0.3306], ["S", "4e", 0.344, 0.7344, 0.2034], ["O", "4e", 0.0255, 0.2045, 0.174], ["O", "4e", 0.1465, 0.1186, 0.9108], ["O", "4e", 0.2101, 0.6906, 0.6798], ["O", "4e", 0.282, 0.1744, 0.3311], ["O", "4e", 0.3515, 0.6641, 0.0567], ["O", "4e", 0.4709, 0.6641, 0.7957], ["F", "4e", 0.114, 0.0833, 0.4392], ["F", "4e", 0.3585, 0.5747, 0.3134]], "relaxed_in": "r²SCAN", "starting_structure": "a calculated one from the Materials Project"}, "ground_state": {"method": "r²SCAN", "program": "our DFT code", "energy_above_hull_meV_per_atom": 0, "magnetic_order": "ferromagnetic", "kind_of_order_is_decided_in_this_method": false}, "notes_on_the_results": {"notes": ["The basins leave out 5% of the cell, where the density is under 0.001 electrons per bohr³.", "The remaining notes are on the crystal's structure and ground state.", "The magnetic order is undecided, since the lowest states are too close to rank with confidence.", "Without a U, the gap in r²SCAN of a compound with moments on an open d shell can be several times too narrow."]}, "run_times": {"this_property": ["Our DFT code, r²SCAN single point with Bader charges (44 atoms, 80 k-points, spin-polarised): 1.9 min on 16 vCPUs (AMD EPYC)."]}}